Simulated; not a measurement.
{"formula": "Fr2CaH4", "space_group": "I4/mmm", "property": "lattice thermal conductivity", "of": {"temperature_K": 300}, "method": {"name": "the phonons' Boltzmann equation with three-phonon, four-phonon and isotope scattering, and wave-like tunnelling between branches, on forces from r²SCAN", "program": "The DFT code, phono3py 4.13 and FourPhonon 1.3, with our own scripts for the force constants"}, "notes": ["The crystal is taken as perfectly ordered, and any mixing of its elements on one kind of site, as in a solid solution, would usually lower the conductivity, and greatly if their masses differ widely.", "The conductivity is a mean over directions, for the perfect lattice as it is at 0 K, whether or not that survives to this temperature.", "The force constants were fitted to the forces in 98 randomly displaced supercells, with Born charges found by perturbation theory with r²SCAN.", "The strongest bonds set the cubic forces' share, which says little of a loosely held atom.", "The carriers' medians are weighted by the heat that each mode carries, and that of the free path needn't be the product of the other two. These medians follow whichever modes still carry the heat, so more scattering can raise them.", "The carriers' speed along a direction is only its part that way, and the figures that name no direction are of the mean.", "Branches are counted from the lowest at each wavevector.", "The phonons' mesh has 1,690 wavevectors, and a listed mode's share of the heat is that of all its equivalent wavevectors together. The modes nearest Γ also stand for the longer waves that the mesh misses, so their shares, and those of the lowest frequencies, depend on the mesh.", "Tunnelling between branches is in the conductivity, and is left out of the shares of the heat and of the medians.", "Hydrogen's zero-point motion is large, and its effect on the force constants is left out. In our test, r²SCAN gave LiH 1.5 times its measured conductivity, and NaH 3 times a pressed pellet's.", "Fr is taken as one isotope, and the defects that radioactive decay leaves in a real crystal, which lower its conductivity, are left out.", "Wavevectors q are in the reciprocal axes of the conventional cell.", "The vibrations are calculated without spin–orbit coupling, which can shift them with such heavy atoms.", "The remaining notes are on the crystal's structure and ground state.", "Nearly all the compounds of Fr from which the hull is built are copies of like elements' compounds, so a missing competing phase is likelier than usual.", "The gap in r²SCAN is typically 20 to 30% too narrow, by our tests."], "caution": "Some of these results are doubtful; see the notes after them.", "structure": {"cell": {"a": 4.63, "c": 15.835}, "sites": [["Fr", "4e", 0, 0, 0.3508], ["Ca", "2a", 0, 0, 0], ["H", "4c", 0, 0.5, 0], ["H", "4e", 0, 0, 0.1448]], "relaxed_in": "r²SCAN", "starting_structure": "a guess, made by putting other elements into another crystal's structure, with its cell estimated from like compounds, by learned potentials and a fit to DFT's volumes"}, "values": {"conductivity_W_per_m_K": 2.5, "conductivity_by_axis_W_per_m_K": {"a": 3.1, "b": 3.1, "c": 1.2}, "isotopically_pure_conductivity_W_per_m_K": 2.5, "conductivity_in_100_nm_grains_W_per_m_K": 1.8, "conductivity_by_axis_within_one_100_nm_grain_W_per_m_K": {"a": 2.3, "b": 2.3, "c": 0.84}, "frequency_below_which_heat_is_carried_in_100_nm_grains_cm-1": {"50%": 36, "90%": 170}, "percent_of_heat_by_the_lowest_three_branches_in_100_nm_grains": 55, "lattice_thermal_diffusivity_mm2_per_s": 2.1, "isochoric_heat_capacity_MJ_per_m3_K": 1.18, "heat_carriers": {"median_free_path_nm": 31, "median_speed_km_per_s": 1.4, "median_lifetime_ps": 28, "percent_of_heat_capacity_that_carries_half_the_heat": 2.9}, "heat_carriers_along_the_best_direction": {"median_speed_km_per_s": 1.1, "median_lifetime_ps": 26, "percent_of_heat_capacity_that_carries_half_the_heat": 2.5}, "heat_carriers_along_the_worst_direction": {"median_speed_km_per_s": 0.79, "median_lifetime_ps": 40, "percent_of_heat_capacity_that_carries_half_the_heat": 0.59}, "frequency_below_which_heat_is_carried_cm-1": {"50%": 30, "90%": 160}, "percent_of_heat_by_frequency_cm-1": {"0 to 50": 73, "50 to 100": 0, "100 to 150": 12, "150 to 200": 9, "200 to 250": 0, "250 to 300": 0, "300 to 350": 0, "350 to 400": 0, "400 to 450": 1, "over 450": 5}, "percent_of_heat_by_branch": {"1": 27, "2": 20, "3": 19, "4": 2, "5": 3, "6": 1, "7 to 21": 27}, "modes_that_carry_the_most_heat": [{"branch": 3, "at": "q = (1/13, 0, 1/5)", "equivalent_wavevectors": 8, "frequency_cm-1": 16, "speed_km_per_s": 2.3, "lifetime_ps": 74, "percent_of_heat": 3.2}, {"branch": 3, "at": "q = (1/13, 0, 0)", "equivalent_wavevectors": 4, "frequency_cm-1": 15, "speed_km_per_s": 2.5, "lifetime_ps": 68, "percent_of_heat": 2.2}, {"branch": 3, "at": "q = (1/13, 1/13, 1/5)", "equivalent_wavevectors": 8, "frequency_cm-1": 22, "speed_km_per_s": 2.3, "lifetime_ps": 46, "percent_of_heat": 1.8}, {"branch": 3, "at": "q = (1/13, 0, 2/5)", "equivalent_wavevectors": 8, "frequency_cm-1": 22, "speed_km_per_s": 1.9, "lifetime_ps": 54, "percent_of_heat": 1.3}, {"branch": 1, "at": "q = (2/13, 1/13, 0)", "equivalent_wavevectors": 8, "frequency_cm-1": 16, "speed_km_per_s": 1.4, "lifetime_ps": 100, "percent_of_heat": 1.2}, {"branch": 1, "at": "q = (2/13, 1/13, 1/5)", "equivalent_wavevectors": 16, "frequency_cm-1": 18, "speed_km_per_s": 1.4, "lifetime_ps": 55, "percent_of_heat": 1.2}, {"branch": 3, "at": "q = (1/13, 1/13, 0)", "equivalent_wavevectors": 4, "frequency_cm-1": 21, "speed_km_per_s": 2.4, "lifetime_ps": 45, "percent_of_heat": 1.1}, {"branch": 1, "at": "q = (1/13, 0, 0)", "equivalent_wavevectors": 4, "frequency_cm-1": 7, "speed_km_per_s": 1.3, "lifetime_ps": 130, "percent_of_heat": 1.1}], "heat_capacity_weighted_anharmonic_linewidth_percent_of_frequency": 6.9, "cubic_forces_at_classical_thermal_displacements_percent_of_harmonic": 25, "four_phonon_percent_of_heat_carrying_phonons_scattering": 12, "tunnelling_percent_of_conductivity": 6}, "ground_state": {"method": "r²SCAN", "program": "dft", "energy_above_hull_meV_per_atom": 0, "magnetic_order": "none"}, "notes_on_the_results": {"notes": ["The conductivity would be 15% higher without four-phonon scattering, and 4% lower in the relaxation-time approximation.", "Our own correction for the longest sound waves, which phono3py's mesh samples poorly, gives 6% of the conductivity.", "The grains' walls are taken to scatter every phonon. The conductivity in grains includes 0.16 W/(m K) of tunnelling, which was calculated again with the walls' scattering added to the modes' widths. The values by axis within one grain include tunnelling.", "Tunnelling isn't calculated again for the mean values without four-phonon scattering and with one isotope of each element, but is held at 0.16 W/(m K).", "By the fitted force constants, the lowest optical mode at Γ is 39 cm⁻¹, moving the atoms mostly perpendicular to c, with 100% of its kinetic energy on Fr; and the lowest mode of the waves that double the cell, at the zone-boundary point q = (0, 0, 1), is 18 cm⁻¹, moving the atoms mostly perpendicular to c, with 91% of its kinetic energy on Fr. Under 40 cm⁻¹ the fit can be off by tens of cm⁻¹, and can hide a weak instability. A mode can be low because its atoms are heavy, so these shares needn't show which atom is held most loosely.", "At 300 K its phonons are strongly damped. Heat then also shifts their frequencies, which is left out, and can change the value by a third or more.", "A separate calculation of its harmonic spectrum, by frozen waves, found no imaginary mode at its own wavevectors."], "on_the_method": {"known_error": "In our test of r²SCAN near 300 K on 7 crystals with such strongly damped phonons, it was typically a factor of 1.4 from the measured value, and mostly too low. None of those was a metal or a magnet, or held hydrogen."}}, "run_times": {"this_property": ["Drawing of randomly displaced supercells: 1 s on 4 vCPUs (AMD EPYC).", "r²SCAN single point, 94 runs: from 19 s (21 atoms, 12 k-points) to 78 s (35 atoms, 8 k-points) on 4 vCPUs (Intel Xeon), summing to 66 min.", "r²SCAN single point, 8 runs: from 11 s (21 atoms, 36 k-points) to 46 s (35 atoms, 3×3×3 k-mesh) on 16 vCPUs (Intel Xeon), summing to 3.2 min.", "r²SCAN DFPT permittivity and Born charges with their ground state (7 atoms, 75 k-points, 144-point k-mesh for the field's response in a reduced basis, 480-point k-mesh for the sum of the electric susceptibility): 4.7 min on 4 vCPUs (Intel Xeon).", "phono3py and FourPhonon, phonon Boltzmann transport with three-phonon scattering and randomly sampled four-phonon processes, after a fit of force constants to given forces (7 atoms, 1,690 three-phonon q-points): 5.0 min on 16 vCPUs (AMD EPYC).", "Together these used 6.9 vCPU-hours."]}}